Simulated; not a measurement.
{"formula": "Ta2W2O11", "space_group": "C2", "property": "piezoelectric response", "method": {"name": "r²SCAN, from the Berry phases and stresses of strained cells, the Born charges and the vibrations at Γ, at 0 K", "program": "dft", "known_error": "In our tests of r²SCAN on three crystals like wurtzite, d₃₃ was 2 to 20% from the measured one, and a soft crystal's coefficients, or those whose electrons' and atoms' parts largely cancel, can be much further off."}, "notes": ["The values leave out spin–orbit coupling.", "The remaining notes are on the crystal's structure and ground state.", "The gap in r²SCAN is typically 20 to 30% too narrow, by our tests.", "With spin–orbit coupling a gap in r²SCAN is usually too narrow, so it needn't be nearer the real one than the gap without."], "caution": "The crystal's structure or ground state is in some doubt; see the notes after the results.", "values": {"largest_longitudinal_e_C_per_m2": null, "largest_longitudinal_d_pC_per_N": null, "largest_shear_d_pC_per_N": null, "size_of_hydrostatic_d_pC_per_N": null, "largest_longitudinal_g_mV_m_per_N": null, "largest_thickness_coupling_k2_percent": null, "largest_shear_thickness_coupling_k2_percent": null, "largest_clamped_film_e31f_C_per_m2": null, "largest_harvesting_figure_GPa": null, "e_C_per_m2": null, "d_pC_per_N": null}, "structure": {"cell": {"a": 12.588, "b": 7.232, "c": 13.861, "beta": 114.86}, "sites": [["Ta", "4c", 0.2332, 0, 0.2717], ["Ta", "4c", 0.2492, 0.3315, 0.9613], ["W", "2a", 0, 0.1079, 0], ["W", "2b", 0, 0.5818, 0.5], ["W", "4c", 0.2296, 0.2729, 0.4878], ["O", "4c", 0.0904, 0.3635, 0.4727], ["O", "4c", 0.095, 0.2693, 0.9717], ["O", "4c", 0.0976, 0.7361, 0.4765], ["O", "4c", 0.0937, 0.9031, 0.98], ["O", "4c", 0.1058, 0.0885, 0.1491], ["O", "4c", 0.1054, 0.5605, 0.646], ["O", "4c", 0.1995, 0.8343, 0.3528], ["O", "4c", 0.2021, 0.2155, 0.3522], ["O", "4c", 0.2136, 0.5807, 0.9925], ["O", "4c", 0.2201, 0.3408, 0.8185], ["O", "4c", 0.222, 0.0346, 0.5246]], "relaxed_in": "r²SCAN", "starting_structure": "a calculated one from the Alexandria database"}, "ground_state": {"method": "r²SCAN", "program": "dft", "energy_above_hull_meV_per_atom": 111, "magnetic_order": "none"}, "notes_on_the_results": {"notes": ["No reliable coefficients were found. A vibration at Γ is imaginary, at 27i cm⁻¹, so in r²SCAN the crystal would distort, unless zero-point motion or heat holds it. The response to a strain is given only at a minimum. That vibration's kinetic energy is 53% O, 26% Ta and 20% W. Moving the atoms along the vibration at 27i cm⁻¹ would lower the space group to P1.", "The remaining notes are on the crystal's structure and ground state.", "Another structure of this formula, one from OQMD in space group R-3m, lies 77 meV per atom below the crystal."]}, "run_times": {"this_property": ["r²SCAN DFPT Γ-point phonons, permittivity and Born charges with their ground state (30 atoms, 30 k-points, further k-points of its own for the field's response): 4.7 min on 16 vCPUs (Intel Xeon)."]}}